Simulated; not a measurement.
{"formula": "Cs2AuZnO", "space_group": "P2_1/m", "property": "plasma frequency and Fermi velocity", "method": {"name": "r²SCAN+rVV10", "program": "The DFT code and BoltzTraP2 26.3.1", "known_error": "In our tests on 28 metals, its plasma frequencies missed the measured ones by 13% in the median and were mostly too high, most of all in the magnets Fe and FeSn, at 1.7 and 2.6 times the measured."}, "notes": ["BoltzTraP2 interpolated the bands from 546 irreducible k-points. The sums over the Fermi surface are at 300 K, without spin–orbit coupling. The plasma frequency is Drude's, unscreened. All electrons are taken to have one mean free path λ, which isn't calculated. Correlations that make electrons heavier are left out."], "caution": "Some of these results are doubtful; see the notes after them.", "structure": {"cell": {"a": 6.938, "b": 4.699, "c": 8.804, "beta": 105.28}, "sites": [["Cs", "2e", 0.0691, 0.25, 0.3421], ["Cs", "2e", 0.2447, 0.25, 0.9749], ["Au", "2e", 0.5755, 0.25, 0.3857], ["Zn", "2e", 0.5616, 0.25, 0.6886], ["O", "2e", 0.8136, 0.25, 0.829]], "relaxed_in": "r²SCAN+rVV10", "starting_structure": "a calculated one from the Alexandria database"}, "values": {"plasma_frequency_eV": 2.83, "rms_fermi_velocity_1e5_m_per_s": 9.26, "resistivity_times_mean_free_path_1e-16_ohm_m2": 56.9, "lowest_plasma_frequency_eV": 0.16, "highest_plasma_frequency_eV": 4.89, "resistivity_times_mean_free_path_along_best_axis_1e-16_ohm_m2": 19.0, "resistivity_times_mean_free_path_along_worst_axis_1e-16_ohm_m2": null}, "ground_state": {"method": "r²SCAN+rVV10", "program": "dft", "energy_above_hull_meV_per_atom": 31, "magnetic_order": "none"}, "notes_on_the_results": {"notes": ["The plasma frequency is 4.89 eV along b, 0.26 at 3° from [101] and 0.16 at 17° from [10−1], with a root mean square of 2.83. On their own k-mesh, these sums have 0.099 states per eV and atom at the Fermi level.", "The resistivity times λ is 19.0 × 10⁻¹⁶ Ω m² along b, 6300 at 3° from [101] and 13000 at 17° from [10−1], with a harmonic mean of 56.9. A product of over 999 isn't given as a value, since it is only rough, and the k-mesh's noise can make it far too low.", "A plasma frequency under 0.2 eV may be mostly the k-mesh's noise.", "Its free electrons move almost only along one direction. Such a metal often opens a gap by a Peierls distortion, which needs a larger cell or less symmetry than the relaxation allows.", "The remaining notes are on the crystal's structure and ground state.", "The crystal's relaxation moved far from the starting structure."]}, "run_times": {"this_property": ["r²SCAN+rVV10 single point with band energies, 5 runs (10 atoms, 168 k-points): from 13 s (bands at 210 k-points) to 38 s (bands at 320 k-points) on 16 vCPUs (Intel Xeon), summing to 2.1 min.", "BoltzTraP2, band interpolation and Boltzmann transport, 3 runs (10 atoms, 2 bands): from 3 s (84 irreducible k-points) to 3 s (546 irreducible k-points) on 4 vCPUs (AMD EPYC), summing to 9 s.", "Together these used 34 vCPU-minutes."]}}